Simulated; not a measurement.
{"formula": "MgGaAlSe4", "space_group": "I-4", "property": "second-order optical susceptibility", "method": {"name": "r²SCAN perturbation theory to third order, for the electrons at low frequency with the ions held, on the structure from r²SCAN+rVV10", "program": "The DFT code, with our own scripts for the figures over directions", "known_error": "In our tests on 17 crystals with gaps over 1.5 eV in r²SCAN, a main entry was typically 15% from the one measured with infrared light and at worst 3 times it, in NaNO₂, and small entries were far rougher."}, "notes": ["The response has local fields but no excitons, and keeps r²SCAN's own gap, which is about 3.0 eV on its k-mesh, though a mesh can miss the band edges.", "d is half of χ⁽²⁾, in Voigt's notation with x, y and z along a, b and c. Symmetry, and Kleinman's at low frequency, gives the entries that aren't listed, and all change sign in the inverted crystal.", "A powder's d is Kurtz and Perry's root mean square over orientations, which ignores phase matching. The largest d is a size, without its sign.", "Miller's ratio is the powder's d over the cube of the mean linear susceptibility.", "The remaining notes are on the crystal's structure and ground state.", "The gap in r²SCAN+rVV10 is typically 20 to 30% too narrow, by our tests."], "structure": {"cell": {"a": 5.734, "c": 10.713}, "sites": [["Mg", "2a", 0, 0, 0], ["Ga", "2c", 0, 0.5, 0.25], ["Al", "2b", 0, 0, 0.5], ["Se", "8g", 0.2318, 0.2414, 0.6338]], "relaxed_in": "r²SCAN+rVV10", "starting_structure": "a calculated one from the Open Quantum Materials Database"}, "values": {"powder_d_pm_per_V": 14.2, "largest_d_with_pump_and_harmonic_polarised_alike_pm_per_V": 19.4, "light_polarised_for_that_d": "at θ = 55° from z and φ = −36° from x", "d_pm_per_V": {"d14": 16.0, "d31": -5.19}, "refractive_indices_for_light_polarised": {"across c": 2.309, "along c": 2.361}, "miller_ratio_pm_per_V": 0.166}, "ground_state": {"method": "r²SCAN+rVV10", "program": "dft", "energy_above_hull_meV_per_atom": 1, "magnetic_order": "none"}, "run_times": {"this_property": ["r²SCAN DFPT Raman tensors and χ⁽²⁾ with their ground state (7 atoms, 4×4×4 k-mesh, 6×6×6 k-mesh for the density and further k-points of its own for the field's response): 65 s on 16 vCPUs (AMD EPYC)."]}}